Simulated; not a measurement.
{"formula": "LiAc2RuO6", "space_group": "C2/m", "property": "magnetic ground state among collinear orders", "method": {"name": "r²SCAN", "program": "dft", "known_error": "On insulators without a U in our tests, it told rightly whether a magnet has a net moment or is an antiferromagnet in 124 of 135, missed measured ordered moments by 0.4 μB on average, and gave an order to 9 of 22 that really have none."}, "notes": ["The moments are spins alone, and a site's is that within a sphere whose radius is about 0.4 of its atom's shortest bond. That holds only a third to three quarters of a 4d or 5d ion's spin.", "A label such as O1 counts that element's sites, in the structure's order.", "The values with spin–orbit coupling rest on a further run, with no atom moved and the spins started along c. All the others leave it out.", "The magnetic orders were compared without spin–orbit coupling, which is strong on Ru, and can change which is lowest."], "caution": "Some of these results are doubtful; see the notes after them.", "structure": {"cell": {"a": 9.756, "b": 5.602, "c": 5.689, "beta": 125.55}, "sites": [["Li", "2a", 0, 0, 0], ["Ac", "4i", 0.2506, 0, 0.7481], ["Ru", "2d", 0, 0.5, 0.5], ["O", "4i", 0.2582, 0, 0.201], ["O", "8j", 0.0303, 0.2565, 0.2896]], "relaxed_in": "r²SCAN", "starting_structure": "a calculated one from the Alexandria database"}, "values": {"magnetic_order": "antiferromagnetic", "kind_of_order_is_decided_in_this_method": true, "net_moment_μB_per_formula_unit": 0.0, "site_moments_μB": {"Ru": [1.55, -1.55], "O1": [0.12, -0.12], "O2": [0.11, -0.11]}, "with_spin_orbit": {"sizes_of_spin_moments_μB": {"Ru": 1.54}}, "without_it_on_the_same_k_points": {"sizes_of_spin_moments_μB": {"Ru": 1.55}}, "list_of_orders": [{"order": "the ground state's order (spins opposed in all of the Ru–Ru pairs at 5.60 Å, half at 5.63 Å and all at 5.69 Å)", "energy_meV_per_magnetic_atom": -33}, {"order": "spins opposed in none of the Ru–Ru pairs at 5.60 Å, all at 5.63 Å and none at 5.69 Å", "energy_meV_per_magnetic_atom": -31}, {"order": "spins opposed in all of the Ru–Ru pairs at 5.60 Å, half at 5.63 Å and none at 5.69 Å", "energy_meV_per_magnetic_atom": -26}, {"order": "spins opposed in none of the Ru–Ru pairs at 5.60 Å, half at 5.63 Å and all at 5.69 Å", "energy_meV_per_magnetic_atom": -24}, {"order": "parallel spins", "energy_meV_per_magnetic_atom": 0}]}, "ground_state": {"method": "r²SCAN", "program": "dft", "energy_above_hull_meV_per_atom": 0}, "notes_on_the_results": {"notes": ["By their coarse meshes of k-points, the list's energies can be several meV off.", "Spins are opposed in all of the Ru–Ru pairs at 5.60 Å and in half at 5.63 Å. The spins form alternating (1 1 −1) layers, 4.0 Å apart.", "This is the lowest state found from seven collinear starts. The list's distances and energies, per Ru, are from rougher runs with fewer k-points, on the structure relaxed from parallel spins. With the full k-points, and relaxed only where that promised a gain, this state lies 33 meV per Ru below parallel spins. Relaxing this order promised next to no gain, so its structure is the one to which the parallel start relaxed. The list leaves out the state without moments, which lies at +981.", "Without a U, the gap in r²SCAN of a compound with moments on an open d shell can be several times too narrow."]}}